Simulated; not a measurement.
{"formula": "Ba2CaAl2As4", "space_group": "C2/m", "property": "point defect", "of": {"defect": "Ba vacancy"}, "method": {"name": "r²SCAN+rVV10 supercell at one k-point, searched from several starting structures in PBEsol, corrected for its size, and set against HSE06's band edges", "program": "VASP 6.6.1, with our DFT code for the band edges and the permittivity, and pydefect 0.10.1 for the correction"}, "notes": ["Charges from +2 to −2 were calculated, in a supercell of 54 atoms whose images lie 11.0 Å apart. There, at one mean-value k-point, away from Γ, VASP relaxed 28 defect structures with PBEsol, and then, with r²SCAN+rVV10, the best at each charge that the defect held. A relaxation stops, often at its first step in the second functional, once it is predicted to gain under 4 meV more in the first or 8 meV in the second, and that gain is counted. One that runs out of steps may have up to 50 meV left. The size correction (after Kumagai and Oba) uses a static permittivity of 15.1 to 17.9 by axis.", "At a charge of 0 or above, the vacancy's holes can bond the anions around it in many ways. So further starting structures brought those anions together, or moved one towards the empty site. The most promising new structures, if any, were also relaxed in r²SCAN+rVV10, and count where it finds them clearly lower. A still lower one isn't ruled out."], "caution": "Some of these results are doubtful; see the notes after them.", "structure": {"cell": {"a": 15.914, "b": 4.129, "c": 7.767, "beta": 109.65}, "sites": [["Ba", "4i", 0.1235, 0, 0.5445], ["Ca", "2a", 0, 0, 0], ["Al", "4i", 0.3296, 0, 0.0231], ["As", "4i", 0.2106, 0, 0.181], ["As", "4i", 0.475, 0, 0.2502]], "relaxed_in": "r²SCAN+rVV10", "starting_structure": "a calculated one from the Alexandria database"}, "values": {"host_band_gap_eV": 0.84, "stable_charges": [0, -1, -2], "transition_levels": [{"charges": "0/-1", "above_valence_band_eV": 0.04, "below_conduction_band_eV": 0.8, "kind": "shallow acceptor"}, {"charges": "-1/-2", "above_valence_band_eV": 0.14, "below_conduction_band_eV": 0.7, "kind": "shallow acceptor"}], "formation_energy_with_fermi_level_at_valence_band_top_eV": {"0": 1.83, "-1": 1.86, "-2": 2.0}, "formation_energy_with_fermi_level_in_mid_gap_eV": 1.17, "growth_for_these_energies": {"favours_the_defect": "most", "chemical_potentials_from_elements_at_0_K_eV": {"Ba": -2.55}, "in_equilibrium_with": ["solid Ba₃Al₂As₄ from the Materials Project", "solid BaAs₂ from the Materials Project", "solid Ba₃Al₃As₅ from the Materials Project"]}, "opposite_growth": {"chemical_potentials_from_elements_at_0_K_eV": {"Ba": -1.6}, "in_equilibrium_with": ["elemental Al", "solid Ba₃Al₂As₄ from the Materials Project", "solid Ca₃Al₂As₄ (structure by analogy)", "solid Ca₃AlAs₃ from the Materials Project"], "adds_to_formation_energy_eV": 0.95}}, "ground_state": {"method": "r²SCAN+rVV10", "program": "our DFT code", "energy_above_hull_meV_per_atom": 5, "magnetic_order": "none"}, "notes_on_the_results": {"notes": ["Aligned by the mean electrostatic potential, HSE06's valence-band top lies 0.21 eV below r²SCAN+rVV10's, and its conduction-band bottom 0.09 eV above r²SCAN+rVV10's, whose gap is 0.53 eV with the supercell's settings. Unless it is said below, a deep level stays put while those edges move, so its depth changes by that edge's shift.", "The level (0/−1) is shallow: no deeper state of its hole was found by a search that began in PBEsol, and a hydrogen-like model with a calculated band mass of 0.73 free-electron masses binds it by roughly 0.035 eV. The level (−1/−2) is shallow: no deeper state of its hole was found by a search that began in PBEsol, and a hydrogen-like model with a calculated band mass of 0.73 free-electron masses binds it by roughly 0.14 eV.", "At a charge of −2, its 7 nearest As (at first 3.31 to 3.54 Å away) move about 0.05 Å outwards, its nearest Ba (at first 3.75 Å away) moves about 0.4 Å inwards, its 2 nearest Al (at first 3.80 Å away) move about 0.05 Å inwards, and its nearest Ca (at first 4.02 Å away) moves about 0.1 Å inwards.", "At a charge of 0 it or the atoms near it can rearrange, but the best such structure that was found misses being stable by 0.38 eV where it comes nearest: its 7 nearest As (at first 3.31 to 3.54 Å away) move by up to 0.2 Å outwards and 0.4 Å inwards, its nearest Ba (at first 3.75 Å away) moves about 0.5 Å inwards, its 2 nearest Al (at first 3.80 Å away) move by up to 0.6 Å outwards, and its nearest Ca (at first 4.02 Å away) moves about 0.1 Å inwards, and two As have formed a bond of 2.66 Å.", "These energies put the crystal 5 meV per atom above its competing phases of other formulas, which is within the functional's error, so it is taken as level with them, which narrows the chemical potentials' range or fixes them.", "With the Fermi level at the valence-band top, the formation energy is 2.36 eV at a charge of +2. By these runs that charge is never stable, and in a larger cell the defect may not keep it.", "The remaining notes are on the crystal's structure and ground state.", "At its size, the gap in r²SCAN+rVV10 is typically 20 to 40% too narrow, by our tests, and can be under half the real one."], "on_the_method": {"known_error": "This sort of defect wasn't checked systematically, but donors' levels deeper than 0.1 eV were 0.4 eV from measured ones on average, and anion vacancies' 0.6 eV; formation energies were 0.5 eV off for Schottky and Frenkel pairs, nearly all in halides, and a like calculation of neutral oxygen vacancies was 0.8 eV off."}}, "run_times": {"this_property": ["Our DFT code, r²SCAN single point, 2 runs (9 atoms): 9 s (48 k-points) and 16 s (160 k-points) on 4 vCPUs (AMD EPYC).", "Our DFT code, r²SCAN single point with band energies (9 atoms, 96 k-points, bands at 178 k-points): 15 s on 16 vCPUs (AMD EPYC).", "Our DFT code, r²SCAN single point with band energies, 2 runs (9 atoms, 96 k-points): 19 s (bands at 32 k-points) and 19 s (bands at 26 k-points) on 4 vCPUs (AMD EPYC).", "Our DFT code, HSE06 single point with band energies (9 atoms, 80 k-points, bands at 2 k-points): 2.4 min on 16 vCPUs (AMD EPYC).", "Our DFT code, r²SCAN single point with band energies (9 atoms, 80 k-points, bands at 4 k-points): 10 s on 4 vCPUs (AMD EPYC).", "Our DFT code, r²SCAN DFPT Γ-point phonons, permittivity and Born charges with their ground state (9 atoms, 160 k-points, further k-points of its own for the field's response): 95 s on 16 vCPUs (AMD EPYC).", "pydefect, finite-size charge corrections, 18 runs: 2 to 3 s each on 4 vCPUs (Intel Xeon), summing to 38 s.", "Its runs, timed or not, include those on the perfect crystal, and any on an element, but not those behind its hull of competing phases."]}}